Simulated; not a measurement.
{"formula": "SrCuInS3", "space_group": "P2_1/m", "property": "relaxed structure and formation energy", "method": {"name": "r²SCAN", "program": "dft", "known_error": "On compounds other than oxides and halides in our tests, it missed measured formation enthalpies by 0.06 eV per atom and volumes by 1.6% on average. Its competing phases and elements may have used one too. Put on one zero, their energies agreed within 0.13 meV per atom in nine of ten, but about one magnetic run in fifty ended in another state."}, "notes": ["A learned potential took the relaxation's first steps, and DFT finished it. No distortion of lower symmetry was looked for, except any that an order of spins or orbitals brings, so the crystal may be unstable against one.", "The hull is built from a list of measured and predicted phases of these elements, in the same method. Most of those were relaxed by a learned potential and then loosely by DFT, which in a few left the potential's cell as it was.", "In our tests the cohesive energies of 22 transition metals missed by 0.4 eV per atom on average, and a compound carries its elements' errors in proportion.", "A label such as S1 counts that element's sites, in the structure's order.", "Our list of phases has no other structure of this formula, so none was compared.", "r²SCAN puts Cu's and Ag's filled d levels too high, so such a compound's gap is typically 0.6 to 1.1 eV too narrow, and can close."], "values": {"formation_energy_eV_per_atom": -1.2, "energy_above_hull_meV_per_atom": 48, "cohesive_energy_eV_per_atom": 4.03, "band_gap_eV": 0.98, "gap_is_direct": true, "least_direct_gap_eV": 0.98, "density_g_per_cm3": 4.61, "volume_Å3_per_atom": 21.75, "magnetic_order": "none", "dimensions_of_bonding": 3, "is_polar": false, "nearest_neighbours_Å": {"Cu–S": 2.34, "In–S": 2.59, "Sr–S": 3.05}, "neighbours": {"Sr": "7 S at 3.05 to 3.13 Å", "Cu": "4 S (2 at 2.34 and 2 at 2.42 Å) and 2 Cu at 2.48 Å [CuS₄ tetrahedron, angles 103 to 117°]", "In": "6 S (2 at 2.59 and 4 at 2.69 Å) [InS₆ octahedron, angles 87 to 93°]", "S1": "1 Cu at 2.34 Å, 2 In at 2.69 Å and 3 Sr (2 at 3.08 and 1 at 3.13 Å)", "S2": "3 In (1 at 2.59 and 2 at 2.69 Å) and 2 Sr at 3.05 Å", "S3": "3 Cu (1 at 2.34 and 2 at 2.42 Å), 1 In at 2.59 Å and 2 Sr at 3.07 Å"}, "shortest_distances_of_other_pairs_Å": {"Sr–Cu": 3.22, "Cu–In": 3.33, "In–In": 3.83, "Sr–Sr": 3.91}, "lowest_mixture_of_other_formulas": [{"formula": "CuInS2", "space_group": "I-42d", "share_of_atoms": 0.667, "formation_energy_eV_per_atom": -0.64, "structure_is_from": "the Materials Project"}, {"formula": "SrS", "space_group": "Fm-3m", "share_of_atoms": 0.333, "formation_energy_eV_per_atom": -2.464, "structure_is_from": "the Materials Project"}], "energy_above_that_mixture_meV_per_atom": 48}, "structure": {"cell": {"a": 8.117, "b": 3.914, "c": 8.478, "beta": 104.28}, "sites": [["Sr", "2e", 0.1881, 0.25, 0.2435], ["Cu", "2e", 0.0696, 0.25, 0.5795], ["In", "2e", 0.667, 0.25, 0.1561], ["S", "2e", 0.1117, 0.25, 0.8631], ["S", "2e", 0.56, 0.25, 0.8422], ["S", "2e", 0.7754, 0.25, 0.4702]], "relaxed_in": "r²SCAN", "before_relaxation": {"source": "a calculated one from the Open Quantum Materials Database", "space_group": "P2_1/m", "cell": {"a": 8.107, "b": 3.942, "c": 8.528, "beta": 104.07}, "sites": [["Sr", "2e", 0.1918, 0.25, 0.2467], ["Cu", "2e", 0.0697, 0.25, 0.5804], ["In", "2e", 0.6707, 0.25, 0.1541], ["S", "2e", 0.1065, 0.25, 0.8627], ["S", "2e", 0.5606, 0.25, 0.8426], ["S", "2e", 0.7737, 0.25, 0.4685]]}}, "notes_on_the_results": {"notes": ["Through its 7 S, Sr shares faces with 2 Sr, edges with 2 Sr, 3 Cu and 4 In, and corners with 3 Cu and 6 In. Through its 4 S, Cu shares edges with 3 Sr, 2 Cu and 2 In, and corners with 3 Sr, 2 Cu (Cu–S–Cu 108°) and 1 In. Through its 6 S, In shares edges with 4 Sr, 2 Cu and 4 In, and corners with 6 Sr and 1 Cu.", "The formation energy is relative to fcc Sr (ferromagnetic in r²SCAN, unlike the real metal; the moments lower that metal by about 8 meV per Sr atom), fcc Cu, tetragonal In and orthorhombic S₈.", "No moments survive from a start with parallel spins.", "The band gap is direct, at Γ. The valence bands are as high at the zone-boundary point k = (0, 0, 0.5), to within 0.01 eV. Here k is in the reciprocal axes of the conventional cell."]}, "run_times": {"relaxation_and_ground_state": ["The learned potential PET-MAD, first guess at the structure, which DFT may not use (12 atoms): 11 s on 4 vCPUs (AMD EPYC).", "r²SCAN single point, 2 runs (12 atoms): 10 s (36 k-points, spin-polarised) and 13 s (150 k-points) on 4 vCPUs (AMD EPYC).", "r²SCAN single point (12 atoms, 192 k-points): 12 s on 16 vCPUs (AMD EPYC).", "r²SCAN relaxation (12 atoms, 72 k-points, 6 steps): 12 s on 16 vCPUs (AMD EPYC).", "r²SCAN single point with band energies (12 atoms, 80 k-points, bands at 162 k-points): 17 s on 16 vCPUs (AMD EPYC).", "r²SCAN single point with band energies (12 atoms, 80 k-points, bands at 20 k-points): 16 s on 4 vCPUs (AMD EPYC).", "Together these used 14 vCPU-minutes."]}}